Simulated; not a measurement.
{"formula": "W2Mo", "space_group": "Fmmm", "property": "optical response and colour of a metal", "method": {"name": "r²SCAN", "program": "dft", "known_error": "In our tests on 21 metals, its reflectance near 633 nm missed the measured one by 4 percentage points in the median, but by 19 to 28 in copper, TiN and AuAl₂, and in an earlier test by 38 in VN."}, "notes": ["The spectrum is that of independent particles, without local fields or spin–orbit coupling. The free electrons' damping isn't calculated, but taken as 0.1 eV. The transitions between bands are smeared by 0.1 eV, and their lifetimes, which would smooth peaks and dips, are left out.", "A reflectance is a flat surface's at normal incidence, and the colour is that of its mirror reflection in daylight. They and ε are means over polarisations. The film is free-standing and has that mean ε, and the sunlight is AM1.5G. The sphere is far smaller than the wavelength, and a value for a range is a mean over photon energy.", "The lowest plasmon is taken as the first energy at which ε₁ rises through zero with an ε₂ under 2, or under 5 if that zero is sharp. The strongest peak of energy loss can lie far higher. Over 8 eV ε₁ often grazes zero, so the plasmon can be many eV wide, and another zero could have counted. Its energy hasn't been tested against measurement."], "values": {"unscreened_plasma_energy_of_free_electrons_eV": 7.53, "least_unscreened_plasma_energy_over_polarisations_eV": 7.22, "polarisation_of_plasmon_and_onset": "none, as they are those of the mean ε", "lowest_plasmon_eV": 10.62, "interband_onset_eV": null, "reflectance_percent": {"450 nm": 54, "550 nm": 57, "633 nm": 56, "650 nm": 56}, "permittivity_at_633_nm": {"ε1": 5.9, "ε2": 28}, "interband_ε2": {"0.5 eV": 26, "0.75 eV": 27, "1 eV": 22, "1.25 eV": 18, "1.5 eV": 19, "2 eV": 28, "3 eV": 24, "5 eV": 24}, "colour_CIELAB": {"L*": 80, "a*": -1, "b*": 2, "C*": 3}, "sunlight_absorbed_by_an_opaque_piece_percent": 37, "daylight_through_a_10_nm_film_percent": 16, "width_of_hyperbolic_range_eV": 0.0, "absorption_of_a_small_sphere_in_water_um2_per_um3": {"400 to 700 nm": 9.7, "700 to 1350 nm": 5.3}, "mean_interband_ε2_from_800_to_2500_nm": 22}, "structure": {"cell": {"a": 3.162, "b": 4.474, "c": 13.418}, "sites": [["W", "8i", 0, 0, 0.3335], ["Mo", "4a", 0, 0, 0]], "relaxed_in": "r²SCAN", "starting_structure": "a calculated one, made by putting other elements into a structure from the Materials Project or the Crystallography Open Database and relaxing it with the learned potential PET-OMat"}, "ground_state": {"method": "r²SCAN", "program": "dft", "energy_above_hull_meV_per_atom": 6, "magnetic_order": "none"}, "notes_on_the_results": {"notes": ["The free electrons' plasma energy is 7.53 eV (7.7 along a, 7.6 along b and 7.2 along c). The mean ε₁ first rises through zero at 1.49 eV, but with an ε₂ of 21 that is too damped to count as a plasmon. The lowest zero that is sharp, or has little loss, is the plasmon at 10.62 eV.", "Up to 8 eV, the mean ε₂ of the transitions between bands has local peaks of 28 at 2.0 eV and 26 at 5.2 eV. It is already over 1 at 0.3 eV, the lowest energy that is looked at, so no onset is given. A clear window, in which it stays under 1 just above the plasmon, is looked for only where the plasmon lies under 5 eV.", "Between 0.5 and 5 eV, a small sphere of it in water absorbs with its most prominent peak at 1.44 eV, where its cross-section for each volume is 7.6 μm² per μm³ and ε is −2.4 + 20i for the polarisation that absorbs most. By 5 eV that cross-section has risen further, to 21. The sphere's plasmon needs ε₁ near −3.5 and a small ε₂.", "From 3.08 eV to 3.46 eV, ε₁ is negative for one polarisation and positive for another, and that is the widest of several such stretches. But to count as hyperbolic it has to be larger in size than ε₂ in both, and no such range is 0.05 eV wide. Within that stretch it comes nearest at 3.32 eV, where ε is 0.63 + 20i along a, −0.72 + 21i along b and 2.3 + 21i along c."]}, "run_times": {"this_property": ["r²SCAN single point with independent-particle optics (3 atoms, 1,500 k-points, 31 empty bands, k·p interpolation between the k-points): 5.4 min on 4 vCPUs (AMD EPYC)."]}}